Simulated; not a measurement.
{"formula": "Sr3Al2P4", "space_group": "C2/c", "property": "point defect", "of": {"defect": "Li on Sr's site", "site": ["Sr", "4e", 0, 0.0983, 0.25]}, "method": {"name": "HSE06 supercell at one k-point, with the atoms held where r²SCAN left them after a search in PBEsol, and corrected for its size", "program": "VASP 6.6.1, with our DFT code for the band gap and the permittivities, and pydefect 0.10.1 for the correction", "known_error": "Only two deep acceptors' levels were checked, which were 0.06 and 0.13 eV deeper than measured."}, "notes": ["Charges from +1 to −1 were calculated, in a supercell of 54 atoms whose images lie 10.2 Å apart. There, at one mean-value k-point, away from Γ, VASP relaxed eleven defect structures with PBEsol, and then, with r²SCAN, the best at each charge that the defect held. A relaxation stops, often at its first step in the second functional, once it is predicted to gain under 4 meV more in the first or 8 meV in the second, and that gain is counted. One that runs out of steps may have up to 50 meV left. The size correction (after Kumagai and Oba) uses a static permittivity of 13.3 to 17.2 by axis. Of two sites it is on the one that is lowest at a charge of −1, by 0.03 eV in PBEsol. Its other charges were started only there, and on another site its levels may differ.", "This Li has no valence electron left to give once the defect's charge is −1, so at +1 the further holes are on the host's atoms. Only the nearest neighbours are listed, so longer bonds may be left out.", "The remaining notes are on the crystal's structure and ground state.", "The gap in r²SCAN is typically 20 to 30% too narrow, by our tests."], "caution": "The crystal's structure or ground state is in some doubt; see the notes after the results.", "structure": {"cell": {"a": 13.199, "b": 10.184, "c": 6.682, "beta": 91.21}, "sites": [["Sr", "4e", 0, 0.0983, 0.25], ["Sr", "8f", 0.1226, 0.3692, 0.5427], ["Al", "8f", 0.2051, 0.1231, 0.9197], ["P", "8f", 0.1186, 0.3225, 0.0237], ["P", "8f", 0.1608, 0.0789, 0.5789]], "relaxed_in": "r²SCAN", "starting_structure": "a calculated one from the Materials Project"}, "values": {"host_band_gap_eV": 1.98, "stable_charges": [1, -1], "transition_levels": [{"charges": "+1/-1", "above_valence_band_eV": 0.44, "below_conduction_band_eV": 1.54}]}, "ground_state": {"method": "r²SCAN", "program": "our DFT code", "energy_above_hull_meV_per_atom": 0, "magnetic_order": "none"}, "notes_on_the_results": {"notes": ["VASP then ran HSE06 on three of the defect's structures and on the perfect cell, with the atoms held. Those are the states that were stable in r²SCAN or might become so, and the hybrid hasn't tested any other charge. The valence-band top is the perfect cell's highest level, moved by r²SCAN's step from its k-point to the true top, and the gap of 2.0 eV is HSE06's by our DFT code.", "As the Fermi level rises through the gap, the defect's charge goes from +1 to −1. (+1/−1) lies 0.44 eV above the valence-band top and 1.54 eV below the conduction-band bottom. It takes more than one electron at once (negative U), and there the charge 0 lies 0.41 eV higher by a hydrogen-like estimate.", "Counting from the valence-band top, the study from r²SCAN's energies, in the same gap, has (+1/−1) at 0.42 eV.", "At a charge of −1, it has 4 P at 2.70 to 3.03 Å and 4 Al at 3.41 to 3.54 Å, where Sr had 6 P at 3.03 to 3.17 Å and 4 Al at 3.54 to 3.68 Å (of which 2 P are now 3.58 Å away), and lies 0.4 Å off the site. At a charge of +1, it has 5 P at 2.57 to 3.11 Å and 2 Al at 3.17 to 3.24 Å, where Sr had 6 P at 3.03 to 3.17 Å and 4 Al at 3.54 to 3.68 Å (of which 2 Al are now 3.99 to 4.20 Å away and 1 P is now 3.72 Å away), and lies 0.5 Å off the site, and one P atom has moved 1.0 Å towards the defect's site, and two P have formed a bond of 2.27 Å.", "The remaining notes are on the crystal's structure and ground state.", "Learned potentials relaxed some other structures of this formula and put them higher, and DFT didn't calculate them, so one may still be lower."]}, "run_times": {"this_property": ["Our DFT code, r²SCAN single point (18 atoms, 24 k-points): 9 s on 4 vCPUs (AMD EPYC).", "Our DFT code, HSE06 single point (18 atoms, 36 k-points): 84 s on 32 vCPUs (AMD EPYC).", "Our DFT code, r²SCAN single point with band energies (18 atoms, 50 k-points, bands at 4 k-points): 13 s on 4 vCPUs (AMD EPYC).", "Our DFT code, r²SCAN DFPT Γ-point phonons, permittivity and Born charges with their ground state (18 atoms, 32 k-points, further k-points of its own for the field's response): 81 s on 16 vCPUs (AMD EPYC).", "pydefect, finite-size charge corrections, 15 runs: 2 to 4 s each on 4 vCPUs (AMD EPYC), summing to 42 s.", "Its runs, timed or not, include those on the perfect crystal, and the semilocal search for the defect's structures."]}}